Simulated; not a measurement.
{"formula": "K2TiSi3O9", "space_group": "R3", "property": "electronic permittivity and Born charges", "method": {"name": "HSE06 perturbation theory, with the ions held, on the structure from r²SCAN", "program": "dft", "known_error": "In our tests of HSE06 on 19 crystals without moments, the electronic permittivity was typically 2% from the measured one, and at worst 35% too low."}, "notes": ["The indices and the reflectance, at normal incidence, hold well below the gap and above the vibrations, and the polarisability is by Clausius and Mossotti's relation. A single permittivity is a mean over directions, and the single index and the reflectance follow from the mean electronic permittivity. The principal indices are listed lowest first, and the birefringence is their spread.", "Tensors have x along a and y in the plane of a and b, and a Born tensor is that of the atom at its site's listed position, with a row for each direction of the field. An element's sites are numbered in the structure's order.", "The structure's stability wasn't tested in HSE06.", "The remaining notes are on the crystal's structure and ground state.", "In a wide-gap oxide of Ti, V, Nb, Ta, Mo or W, the gap in r²SCAN is typically 0 to 15% below the measured edge of absorption, by our tests."], "values": {"electronic_permittivity": 2.68, "refractive_index": 1.64, "principal_refractive_indices": [1.608, 1.653, 1.653], "birefringence": 0.045, "reflectance_below_the_gap": 0.059, "electronic_polarisability_Å3_per_formula_unit": 18.5, "electronic_permittivity_tensor": [[2.73, 0, 0], [0, 2.73, 0], [0, 0, 2.59]], "born_charges_e": [{"site": "K1", "mean": 1.21, "tensor": [[1.1, 0, 0], [0, 1.1, 0], [0, 0, 1.42]]}, {"site": "K2", "mean": 1.22, "tensor": [[1.24, 0.03, -0.06], [0.03, 1.21, -0.06], [-0.08, -0.1, 1.21]]}, {"site": "Ti1", "mean": 5.23, "tensor": [[5.49, 0.45, 0], [-0.45, 5.49, 0], [0, 0, 4.71]]}, {"site": "Ti2", "mean": 5.25, "tensor": [[5.58, 0, 0], [0, 5.58, 0], [0, 0, 4.6]]}, {"site": "Si1", "mean": 3.37, "tensor": [[2.75, -0.15, 0.16], [0.17, 4.14, 0.35], [-0.11, 0.97, 3.21]]}, {"site": "Si2", "mean": 3.33, "tensor": [[2.74, -0.11, 0.17], [0.02, 4.07, 0.65], [-0.11, 0.86, 3.17]]}, {"site": "O1", "mean": -1.8, "tensor": [[-1.42, -0.16, -0.6], [-0.18, -1.68, -0.27], [-0.6, -0.44, -2.28]]}, {"site": "O2", "mean": -2.09, "tensor": [[-1.31, 0.64, 0.13], [0.69, -3.27, -0.75], [0.2, -0.92, -1.69]]}, {"site": "O3", "mean": -2.06, "tensor": [[-3.08, 0.78, -0.76], [0.59, -1.5, 0.39], [-0.83, 0.45, -1.6]]}, {"site": "O4", "mean": -1.77, "tensor": [[-1.45, -0.16, -0.6], [-0.21, -1.64, -0.25], [-0.69, -0.28, -2.22]]}, {"site": "O5", "mean": -2.03, "tensor": [[-2.78, -0.6, 0.99], [-0.51, -1.62, 0.51], [0.93, 0.52, -1.69]]}, {"site": "O6", "mean": -2.07, "tensor": [[-3.17, -0.48, 0.98], [-0.49, -1.33, 0.33], [1.0, 0.4, -1.7]]}]}, "structure": {"cell": {"a": 10.049, "c": 14.774}, "sites": [["K", "3a", 0, 0, 0], ["K", "9b", 0.0054, 0.7733, 0.5002], ["Ti", "3a", 0, 0, 0.2759], ["Ti", "3a", 0, 0, 0.758], ["Si", "9b", 0.0696, 0.3445, 0.3305], ["Si", "9b", 0.1189, 0.35, 0.8298], ["O", "9b", 0.0325, 0.3564, 0.2235], ["O", "9b", 0.045, 0.1763, 0.3516], ["O", "9b", 0.0783, 0.8943, 0.8352], ["O", "9b", 0.0885, 0.3867, 0.7255], ["O", "9b", 0.179, 0.1272, 0.1967], ["O", "9b", 0.1848, 0.092, 0.6827]], "relaxed_in": "r²SCAN", "starting_structure": "a measured one from the Crystallography Open Database"}, "ground_state": {"method": "r²SCAN", "program": "dft", "energy_above_hull_meV_per_atom": 5, "magnetic_order": "none"}, "notes_on_the_results": {"notes": ["The remaining notes are on the crystal's structure and ground state.", "The crystal lies 5 meV per atom above another structure of this formula, a measured one (COD 9007381) in space group P6_3/m."]}, "run_times": {"this_property": ["HSE06 single point (30 atoms, 9 k-points): 14 s on 16 vCPUs (Intel Xeon).", "HSE06 DFPT permittivity and Born charges with their ground state (30 atoms, 9 k-points, further k-points of its own for the field's response): 2.1 min on 16 vCPUs (Intel Xeon).", "Together these used 37 vCPU-minutes."]}}